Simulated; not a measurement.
{"formula": "Ti4TaIr", "space_group": "C2/m", "property": "Mössbauer parameters", "of": {"nucleus": "193Ir"}, "method": {"name": "r²SCAN", "program": "dft", "known_error": "These runs use the DFT code's usual PAW data, as the ground state did."}, "notes": ["The hyperfine field rests on the calculated magnetic order, leaves out its orbital and dipolar parts, which can be as large, and isn't given as a value. It has hardly been tested at this nucleus, and may be several times off.", "Spin–orbit coupling is left out, which can move the gradients at and beside Ta and Ir. In our tests it moved some heavy elements' by next to nothing, and Bi's in Bi₂Se₃ by over half.", "The gradients are those of the magnetic state, whose order, uneven filling of the orbitals or slight distortion can give a site a gradient or an asymmetry that the structure's symmetry forbids."], "caution": "The crystal's structure or ground state is in some doubt; see the notes after the results.", "values": {"sites": {"Ir": {"isomer_shift_mm_per_s": 1.91, "quadrupole_splitting_mm_per_s": 1.1, "Vzz_1e21_V_per_m2": 6.78, "asymmetry": 0.58, "Vzz_axis": "at 15° to its shortest bond (to Ti)", "contact_hyperfine_field_T": null}}}, "structure": {"cell": {"a": 9.606, "b": 4.455, "c": 5.565, "beta": 124.82}, "sites": [["Ti", "4i", 0.3185, 0, 0.6685], ["Ti", "4i", 0.3415, 0, 0.1831], ["Ta", "2a", 0, 0, 0], ["Ir", "2c", 0, 0, 0.5]], "relaxed_in": "r²SCAN", "starting_structure": "a calculated one from the Alexandria database"}, "ground_state": {"method": "r²SCAN", "program": "dft", "energy_above_hull_meV_per_atom": 20, "magnetic_order": "antiferromagnetic"}, "notes_on_the_results": {"notes": ["The parameters are for atoms at rest. Velocities are for the γ ray of 73 keV. The splitting has the sign of eQVzz, for the ground level's tabulated quadrupole moment Q of +751 mb (Stone, IAEA, INDC(NDS)-0833, 2021).", "At Ir the calculation gives a contact hyperfine field of zero.", "By Löwdin's projections in the DFT code, Ir's d orbitals hold 7.93 electrons, and dxy + dx²−y² − (dxz + dyz)/2 − dz² is −0.01, with z along the axis of Vzz. These counts move charge from anions to cations, so they compare only between sites with like neighbours, and to about 0.03 electron. A positive imbalance makes Vzz more positive, but uneven p orbitals, which aren't counted, often outweigh it.", "The isomer shift is against Ir metal, from the density at the nucleus by a straight line that is fitted to the measured shifts of 7 sites. So few sites make the known error itself unsure, and five of them are complex ions, which we calculated in salts of our own choice.", "The remaining notes are on the crystal's structure and ground state.", "DFT often gives a metal weak moments that the real one lacks, so this one's may not be real."]}, "run_times": {"this_property": ["r²SCAN single point with electric field gradients (12 atoms, 896 k-points, spin-polarised): 3.0 min on 16 vCPUs (Intel Xeon).", "r²SCAN single point with electric field gradients on a coarser k-mesh as a check (12 atoms, 450 k-points, spin-polarised): 70 s on 16 vCPUs (Intel Xeon).", "r²SCAN single point (12 atoms, 486 k-points, spin-polarised): 1.8 min on 16 vCPUs (AMD EPYC).", "Together these used 94 vCPU-minutes."]}}